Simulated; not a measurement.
{"formula": "V4O5F7", "space_group": "P1", "property": "relaxed structure and formation energy", "method": {"name": "r²SCAN+U (U = 1 eV on V)", "program": "dft", "known_error": "On oxides and halides with a U in our tests, it missed measured formation enthalpies by 0.03 eV per atom and volumes by 1% on average. Its competing phases and elements may have used one too. Put on one zero, their energies agreed within 0.13 meV per atom in nine of ten, but about one magnetic run in fifty ended in another state."}, "notes": ["The hull is built from a list of measured and predicted phases of these elements, in the same method. Most of those were relaxed by a learned potential and then loosely by DFT, which in a few left the potential's cell as it was.", "The energies of the metals with a U, and of O₂, F₂ and Cl₂, each have a shift that is fitted to measured formation enthalpies.", "In our tests on fluorides of Cr and Co, the method favoured the metal's higher valence by about 0.2 eV per metal atom, which bears on the energy above the hull.", "A label such as V1 counts that element's sites, in the structure's order.", "The formation energy is relative to V's fitted energy, O₂'s fitted energy and F₂'s fitted energy.", "In our tests on five chlorides and bromides, the gap in r²SCAN with a U was up to 1.5 eV too narrow. We have tested no fluoride, whose gap may be several eV too narrow.", "r²SCAN+U can choose the wrong magnetic order, or give one to a crystal that really has none.", "A U can give moments to a compound with one d electron that really has none, as it does the metal SrVO₃, and VO₂, whose ions really pair."], "caution": "Some of these results are doubtful; see the notes after them.", "values": {"formation_energy_eV_per_atom": -2.774, "energy_above_hull_meV_per_atom": 3, "band_gap_eV": 0.95, "gap_is_direct": false, "least_direct_gap_eV": 1.05, "density_g_per_cm3": 3.51, "volume_Å3_per_atom": 12.32, "magnetic_order": "ferromagnetic", "kind_of_order_is_decided_in_this_method": false, "net_moment_μB_per_formula_unit": 3.0, "dimensions_of_bonding": 3, "is_polar": true, "nearest_neighbours_Å": {"V–O": 1.61, "V–F": 1.88}, "neighbours": {"V1 and V4": "2 O (1 at 1.61 to 1.65 and 1 at 1.90 to 1.91 Å) and 4 F at 1.88 to 2.09 Å [VO₂F₄ octahedron, uneven bonds, angles 79 to 100°]", "V2": "3 O (1 at 1.65, 1 at 1.66 and 1 at 2.14 Å, the nearest two 102° apart) and 3 F (1 at 1.89, 1 at 1.91 and 1 at 2.01 Å) [VO₃F₃ octahedron, uneven bonds, angles 78 to 102°]", "V3": "3 O (1 at 1.65, 1 at 1.91 and 1 at 1.92 Å) and 3 F (1 at 1.93, 1 at 1.98 and 1 at 1.99 Å) [VO₃F₃ octahedron, uneven bonds, angles 83 to 96°]", "O1, O2, O4 and O5": "2 V (1 at 1.61 to 1.65 and 1 at 1.91 to 2.14 Å) (156 to 162° apart)", "O3": "2 V at 1.66 and 1.90 Å (163° apart)", "F1, F2, F3, F4, F5, F6 and F7": "2 V at 1.88 to 2.09 Å (140 to 153° apart)"}, "shortest_distances_of_other_pairs_Å": {"V–V": 3.5}, "lowest_mixture_of_other_formulas": [{"formula": "VOF2", "space_group": "Cc", "share_of_atoms": 0.75, "formation_energy_eV_per_atom": -2.88, "structure_is_from": "our own calculations"}, {"formula": "VO2F", "space_group": "Cc", "share_of_atoms": 0.25, "formation_energy_eV_per_atom": -2.469, "structure_is_from": "the Materials Project"}], "energy_above_that_mixture_meV_per_atom": 3}, "structure": {"cell": {"a": 5.134, "b": 5.245, "c": 8.846, "alpha": 74.25, "beta": 89.66, "gamma": 60.5}, "sites": [["V", "1a", 0, 0, 0], ["V", "1a", 0.2282, 0.5279, 0.7519], ["V", "1a", 0.4728, 0.9776, 0.4967], ["V", "1a", 0.7546, 0.4784, 0.2655], ["O", "1a", 0.114, 0.2544, 0.3448], ["O", "1a", 0.1276, 0.2231, 0.9213], ["O", "1a", 0.1779, 0.7164, 0.8826], ["O", "1a", 0.3084, 0.7283, 0.6], ["O", "1a", 0.6545, 0.7648, 0.382], ["F", "1a", 0.2604, 0.2341, 0.6365], ["F", "1a", 0.3022, 0.728, 0.1813], ["F", "1a", 0.6243, 0.2568, 0.4342], ["F", "1a", 0.634, 0.218, 0.8379], ["F", "1a", 0.7499, 0.2347, 0.1354], ["F", "1a", 0.7907, 0.7448, 0.0862], ["F", "1a", 0.8054, 0.7314, 0.6788]], "relaxed_in": "r²SCAN+U (U = 1 eV on V)", "before_relaxation": {"source": "a calculated one from the Materials Project", "space_group": "P1", "cell": {"a": 5.126, "b": 5.216, "c": 8.79, "alpha": 74.42, "beta": 89.76, "gamma": 60.66}, "sites": [["V", "1a", 0, 0, 0], ["V", "1a", 0.22, 0.5292, 0.7538], ["V", "1a", 0.4634, 0.979, 0.4986], ["V", "1a", 0.7498, 0.4819, 0.2679], ["O", "1a", 0.1159, 0.2503, 0.3452], ["O", "1a", 0.1237, 0.2359, 0.9275], ["O", "1a", 0.168, 0.7373, 0.886], ["O", "1a", 0.3056, 0.7329, 0.6002], ["O", "1a", 0.657, 0.7579, 0.3834], ["F", "1a", 0.2495, 0.2402, 0.6384], ["F", "1a", 0.293, 0.7323, 0.1841], ["F", "1a", 0.6214, 0.2571, 0.4365], ["F", "1a", 0.6331, 0.2253, 0.8433], ["F", "1a", 0.7432, 0.2337, 0.1383], ["F", "1a", 0.7838, 0.746, 0.0868], ["F", "1a", 0.7927, 0.7442, 0.6811]]}}, "notes_on_the_results": {"notes": ["DFT reaches this structure both by itself and after a learned potential has taken the relaxation's first steps. No distortion of lower symmetry was looked for, except any that an order of spins or orbitals brings, so the crystal may be unstable against one.", "Through their 2 O and 4 F, V1 and V4 each share corners with 6 V (V–O/F–V 140 to 163°). Through their 3 O and 3 F, V2 and V3 each share corners with 6 V (V–O/F–V 148 to 163°).", "The magnetic order is undecided, since the lowest states are too close to rank with confidence.", "The gap depends on the order: in r²SCAN+U and on the same k-points, another state, with opposed spins and no net moment, has a gap that is 0.10 eV wider.", "Occupations of the d shells' natural orbitals, out of 1 for each spin, with U = 1 eV on V: V1, majority 0.91, 0.35, 0.30, 0.29, 0.21 and minority 0.31, 0.23, 0.22, 0.20, 0.08; V2, majority 0.42, 0.38, 0.34, 0.33, 0.28 and minority 0.35, 0.30, 0.26, 0.23, 0.20; V3, majority 0.90, 0.37, 0.32, 0.27, 0.23 and minority 0.30, 0.23, 0.20, 0.19, 0.09; V4, majority 0.94, 0.35, 0.32, 0.27, 0.22 and minority 0.29, 0.22, 0.19, 0.18, 0.09.", "The electrons with a U may settle in several states, and this is the lowest that a search found in this cell.", "The band gap is indirect, from the zone-boundary point k = (0, 0.5, 0.5) to the zone-boundary point k = (0.5, 0.5, 0). Both edges of the gap belong to the majority spin. The least direct gap within one spin lies at the zone-boundary point k = (0.5, 0.5, 0). Here k is in the reciprocal axes of the conventional cell."]}, "run_times": {"relaxation_and_ground_state": ["The learned potential PET-OMat, first guess at the structure, which DFT may not use (16 atoms): 10 s on 4 vCPUs (Intel Xeon).", "r²SCAN+U single point, 41 runs (spin-polarised): from 8 s (16 atoms, 72 k-points, light settings) to 2.6 min (64 atoms, 56 k-points) on 16 vCPUs, summing to 16 min.", "r²SCAN+U single point, 6 runs (16 atoms): from 7 s (32 k-points, spin-polarised, light settings) to 45 s (60 k-points, spin-polarised) on 4 vCPUs, summing to 2.3 min.", "r²SCAN+U single point (16 atoms, 224 k-points, spin-polarised): 5 s on one H100 GPU.", "r²SCAN+U search for the lowest filling of the orbitals, 3 runs (16 atoms, 18 k-points, spin-polarised, light settings): 13 to 34 s each on 4 vCPUs, summing to 66 s.", "r²SCAN+U relaxation, 5 runs: from 19 s (16 atoms, 60 k-points, spin-polarised, 9 steps) to 65 s (64 atoms, 16 k-points, spin-polarised, 6 steps) on 16 vCPUs (AMD EPYC), summing to 3.1 min.", "r²SCAN+U relaxation (16 atoms, 60 k-points, spin-polarised, 8 steps): 5 s on one H100 GPU.", "r²SCAN+U relaxation (16 atoms, 60 k-points, 9 steps): 56 s on 4 vCPUs (Intel Xeon 6975P-C).", "r²SCAN+U single point with band energies, 2 runs (16 atoms, 224 k-points, spin-polarised): 25 s (bands at 15 k-points) and 45 s (bands at 349 k-points) on 16 vCPUs (AMD EPYC).", "r²SCAN+U single point with band energies (16 atoms, 224 k-points, bands at 45 k-points, spin-polarised): 64 s on 4 vCPUs (AMD EPYC 9R45).", "Together these used 5.7 vCPU-hours and 9 s of an H100."]}}